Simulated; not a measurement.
{"material": "amorphous Si₄₇C₃₀N₁₇H₆ at 2.497 g/cm³", "family": "covalent amorphous films", "design": {"base": "Si", "second": "H", "second_percent": 6, "third": "N", "third_percent": 17, "fourth": "C", "fourth_percent": 30, "packing": 94}, "nominal_atomic_percent": {"C": 30.0, "H": 6.0, "N": 17.0, "Si": 47.0}, "method": "One cell of this glass, which learned potentials quenched from the melt and DFT then relaxed. One cell's values scatter about the glass's. Springs hindered gas molecules from forming while it was hot, and where there is Si they also hinder any O from bonding to C or H. The density is an input. So fast a quench leaves far more dangling bonds than a real film has, and the composition may really crystallise or unmix. VASP then calculated the cells in r²SCAN+rVV10 at one k-point, without spin. A learned potential proposes how the ions follow a strain or a field, and directions in which it slides are pinned. That can leave one cell's modulus a fifth too high. The moduli are Voigt's averages, an upper bound. Neighbours are counted within 0.4 Å of the sum of their covalent radii but not across four-membered rings, and their means are over the atoms other than hydrogen. The mean bond length averages each kind of bond's median, and leaves out bonds to hydrogen. The formation energy is from the elements' crystals and molecules, with no correction. The electrons' responses are plain r²SCAN's. The spectrum is of independent electrons on a finer mesh, with the empty bands raised by HSE06's shift. The index is at 633 nm, from ε∞ in a finite field, with that spectrum's dispersion.", "check_against_measurements": {"summary": "Against measurements on deposited films, at their measured densities, this method's mean error, and its root-mean-square error in a change, were: Young's modulus 15% high and 31% (9 cases, and 4 with no value); index 31% high and 76% (10 cases, and 7 with no value); dielectric constant κ 4% low and 23% (13 cases, and 1 with no value). Over amorphous materials of all sorts, they were 1% high and 2% for 50 bond lengths, and 1% high and 13% for 53 coordination numbers. The index did no better than predicting no change. No formation energy or thermal conductivity was compared.", "properties": {"Young's modulus": {"bar": "missed, with an error in a change of 31%, against a bar of 22% and 143% for predicting no change", "least_change_taken_as_resolved": "37%"}, "dielectric constant κ": {"bar": "missed, with an error in a change of 23%, against a bar of 15% and 40% for predicting no change", "least_change_taken_as_resolved": "27%"}, "mean bond length": {"bar": "missed, with an error in a change of 2.7% among films, against a bar of 2% and 22% for predicting no change", "least_change_taken_as_resolved": "4%"}, "mean coordination number": {"bar": "missed, with an error in a change of 13% (15% among films), against a bar of 10% and 69% for predicting no change", "least_change_taken_as_resolved": "17%"}}, "failed": {"refractive index": "an error in a change of 76%, against a bar of 3.5% and 18% for predicting no change"}}, "atoms_in_the_cell": {"C": 31, "H": 6, "N": 18, "Si": 49}, "density_g_per_cm3": 2.497, "youngs_modulus_gpa": 179.85, "mean_coordination": 3.714, "mean_bond_length_angstrom": 1.903, "formation_energy_ev_per_atom": -0.119, "pressure_gpa": -9.984, "bulk_modulus_gpa": 88.381, "shear_modulus_gpa": 77.466, "failures": [], "structure_from_the_learned_potential": {"cubic_cell_side_angstrom": 11.01, "positions_angstrom": {"C": [[0.621, 2.521, 3.437], [2.663, 8.997, 2.948], [2.162, 0.043, 4.821], [5.189, 6.609, 7.3], [7.649, 5.605, 5.067], [9.038, 6.039, 10.15], [6.065, 9.116, 1.656], [6.176, 8.171, 4.207], [8.692, 3.267, 2.857], [6.125, 2.706, 3.896], [7.434, 10.799, 10.433], [8.074, 8.73, 8.525], [7.726, 10.909, 2.853], [9.913, 6.661, 7.025], [2.027, 10.365, 7.865], [10.756, 10.255, 3.016], [10.247, 6.985, 2.074], [8.998, 1.252, 4.773], [4.218, 9.422, 5.945], [8.896, 8.823, 0.622], [1.558, 0.554, 0.793], [7.997, 3.073, 10.601], [3.542, 9.873, 10.972], [4.437, 6.921, 1.534], [1.216, 8.252, 5.531], [7.718, 5.136, 7.882], [4.31, 1.436, 6.751], [10.196, 3.763, 6.102], [7.13, 6.012, 1.925], [3.359, 2.748, 4.143], [8.998, 8.947, 5.324]], "H": [[5.124, 4.18, 1.244], [3.782, 6.503, 9.558], [5.467, 2.9, 8.877], [7.852, 2.306, 6.954], [10.172, 6.479, 3.04], [2.514, 4.17, 1.843]], "N": [[10.477, 10.604, 9.634], [1.43, 2.029, 6.38], [2.381, 5.754, 3.886], [3.54, 1.243, 9.626], [0.511, 4.878, 8.446], [7.065, 10.842, 6.561], [4.911, 0.101, 3.694], [10.218, 1.631, 0.848], [3.141, 3.827, 8.26], [5.099, 10.229, 8.478], [5.038, 4.266, 6.228], [6.067, 5.46, 10.141], [0.827, 8.619, 0.745], [10.015, 0.708, 7.242], [4.379, 1.693, 1.389], [5.677, 8.151, 10.081], [0.583, 2.217, 9.092], [0.998, 5.751, 10.943]], "Si": [[7.347, 4.569, 3.365], [0.212, 5.33, 6.775], [3.635, 10.102, 4.246], [4.769, 8.582, 0.497], [1.824, 1.835, 4.618], [1.573, 3.586, 8.785], [7.74, 7.545, 4.941], [0.358, 1.097, 2.119], [8.977, 9.747, 9.981], [10.003, 2.815, 4.306], [4.656, 1.777, 2.999], [2.093, 9.723, 1.078], [7.628, 4.717, 9.739], [2.508, 0.63, 6.582], [7.69, 9.217, 6.755], [8.741, 6.874, 0.929], [5.483, 8.071, 6.054], [10.411, 8.846, 1.706], [8.637, 6.854, 8.43], [5.603, 5.508, 0.842], [2.789, 7.044, 2.525], [6.36, 5.332, 6.611], [4.175, 2.357, 8.439], [9.189, 10.515, 4.018], [6.148, 9.98, 3.274], [3.499, 10.529, 9.206], [7.551, 10.038, 1.144], [3.789, 5.284, 6.96], [3.419, 0.885, 0.347], [5.29, 10.837, 6.868], [5.213, 6.713, 9.223], [7.674, 1.707, 3.543], [5.988, 7.444, 2.494], [8.983, 2.814, 1.061], [8.408, 1.022, 6.503], [1.231, 9.568, 4.082], [6.429, 9.514, 9.359], [0.004, 10.338, 7.952], [0.932, 6.885, 1.181], [7.447, 1.558, 9.679], [0.194, 0.99, 10.463], [10.92, 2.171, 7.179], [2.568, 8.803, 6.835], [10.81, 5.58, 9.883], [4.786, 2.803, 5.349], [8.86, 5.076, 6.425], [10.52, 8.36, 6.376], [1.952, 6.361, 5.514], [2.324, 4.058, 3.298]]}}, "structure_relaxed_by_dft": {"cubic_cell_side_angstrom": 11.01, "positions_angstrom": {"C": [[0.626, 2.513, 3.424], [2.661, 9.018, 2.931], [2.176, 0.048, 4.806], [5.183, 6.603, 7.292], [7.647, 5.603, 5.081], [9.02, 6.038, 10.186], [6.052, 9.124, 1.65], [6.18, 8.172, 4.192], [8.711, 3.277, 2.862], [6.143, 2.736, 3.877], [7.431, 10.787, 10.424], [8.073, 8.716, 8.525], [7.736, 10.921, 2.822], [9.913, 6.678, 7.05], [2.035, 10.329, 7.855], [10.76, 10.291, 2.989], [10.236, 6.997, 2.134], [8.997, 1.25, 4.78], [4.235, 9.435, 5.909], [8.894, 8.8, 0.621], [1.563, 0.562, 0.784], [7.99, 3.077, 10.584], [3.54, 9.881, 10.961], [4.417, 6.921, 1.523], [1.186, 8.273, 5.474], [7.724, 5.128, 7.898], [4.316, 1.432, 6.744], [10.218, 3.756, 6.126], [7.121, 6.009, 1.935], [3.375, 2.76, 4.142], [8.983, 8.939, 5.304]], "H": [[5.1, 4.165, 1.265], [3.755, 6.498, 9.56], [5.426, 3.026, 8.844], [7.871, 2.283, 7.034], [10.234, 6.451, 3.081], [2.523, 4.237, 1.849]], "N": [[10.478, 10.591, 9.636], [1.43, 2.004, 6.364], [2.423, 5.806, 3.913], [3.55, 1.24, 9.602], [0.485, 4.878, 8.499], [7.078, 10.839, 6.597], [4.923, 0.13, 3.678], [10.216, 1.637, 0.826], [3.116, 3.849, 8.207], [5.09, 10.192, 8.464], [5.074, 4.237, 6.225], [6.05, 5.449, 10.141], [0.826, 8.605, 0.745], [10.033, 0.703, 7.244], [4.392, 1.712, 1.359], [5.677, 8.134, 10.082], [0.591, 2.202, 9.069], [0.951, 5.685, 0.009]], "Si": [[7.336, 4.54, 3.364], [0.239, 5.358, 6.824], [3.643, 10.114, 4.228], [4.759, 8.581, 0.489], [1.83, 1.839, 4.607], [1.571, 3.602, 8.822], [7.784, 7.522, 4.82], [0.351, 1.1, 2.108], [8.971, 9.743, 9.981], [10.02, 2.809, 4.317], [4.666, 1.804, 2.975], [2.091, 9.725, 1.071], [7.619, 4.711, 9.749], [2.511, 0.605, 6.578], [7.676, 9.203, 6.749], [8.739, 6.868, 0.963], [5.507, 8.084, 6.057], [10.407, 8.858, 1.715], [8.631, 6.834, 8.453], [5.585, 5.498, 0.845], [2.786, 7.06, 2.541], [6.364, 5.318, 6.635], [4.183, 2.376, 8.424], [9.191, 10.536, 3.997], [6.154, 10.005, 3.247], [3.482, 10.511, 9.19], [7.55, 10.02, 1.126], [3.77, 5.214, 6.931], [3.42, 0.887, 0.333], [5.284, 10.843, 6.868], [5.193, 6.701, 9.226], [7.691, 1.72, 3.532], [5.981, 7.456, 2.474], [8.991, 2.828, 1.04], [8.426, 1.019, 6.501], [1.218, 9.591, 4.067], [6.428, 9.497, 9.357], [0.011, 10.328, 7.956], [0.916, 6.873, 1.21], [7.254, 1.575, 9.737], [0.198, 0.998, 10.453], [10.954, 2.174, 7.205], [2.581, 8.714, 6.813], [10.778, 5.549, 9.929], [4.803, 2.773, 5.348], [8.879, 5.074, 6.444], [10.515, 8.358, 6.361], [1.99, 6.39, 5.588], [2.362, 4.098, 3.311]]}}, "run_times": ["melt and quenches on learned NEPs in LAMMPS, and an anneal on PET-MAD-S 1.6, 6 runs (103 to 106 atoms): 2,442 to 6,122 s each on 4 vCPUs (AMD EPYC, Intel Xeon).", "r²SCAN+rVV10 relaxation in VASP, 5 runs (103 to 106 atoms): 275 to 820 s each on 16 vCPUs (AMD EPYC, Intel Xeon).", "r²SCAN response to a field in VASP, 3 runs (103 to 106 atoms): 947 to 2,334 s each on 16 vCPUs (AMD EPYC).", "r²SCAN+rVV10 force constants in VASP, 3 runs (103 to 106 atoms): 344 to 844 s each on 16 vCPUs (AMD EPYC, Intel Xeon).", "r²SCAN+rVV10 elastic constants in VASP, 5 runs (103 to 106 atoms): 440 to 876 s each on 16 vCPUs (AMD EPYC, Intel Xeon).", "HSE06 levels in VASP, 3 runs (103 to 106 atoms): 63 to 235 s each on 16 vCPUs (AMD EPYC, Intel Xeon).", "r²SCAN optical spectrum in VASP, 3 runs (103 to 106 atoms): 256 to 356 s each on 16 vCPUs (AMD EPYC).", "r²SCAN response to a field in VASP (again, by damped steps, as the Born charges had missed their sum rule), 2 runs (103 to 106 atoms): 1,884 to 3,935 s each on 16 vCPUs (AMD EPYC)."]}